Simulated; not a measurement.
{"formula": "Tb7FeI12", "space_group": "R-3", "property": "refractive index and optical absorption", "method": {"name": "r²SCAN+rVV10 by independent particles, moved to HSE06's gap, without excitons, local fields, phonons or spin–orbit coupling", "program": "our DFT code", "known_error": "We have no test on magnets or with 4f electrons held in the core, and in our tests on 54 other crystals with direct gaps over 1.2 eV, it missed the refractive index measured below the gap by 3% on average."}, "notes": ["Spin–orbit coupling, which is left out, may change the gap and this spectrum.", "HSE06 can hold up moments and open a false gap in a compound that is really a metal, as many with one d electron or a mixed valence are.", "The onsets share the error of HSE06's gap. In our tests on 44 magnetic insulators of 3d metals, HSE06 missed the measured gap, mostly an edge of absorption, by 0.7 eV on average, and was usually too wide.", "Coordinates of k are in the reciprocal axes of the conventional cell.", "The remaining notes are on the crystal's structure and ground state.", "Tb is calculated as trivalent, with its 4f electrons held in the core, so their moment and levels are left out. Its PAW file is pslibrary's, regenerated with an added f projector that was set by agreement with VASP.", "Without a U, the gap in r²SCAN+rVV10 of a compound with moments on an open d shell can be several times too narrow.", "r²SCAN+rVV10 can choose the wrong magnetic order, or give one to a crystal that really has none."], "caution": "Some of these results are doubtful; see the notes after them.", "values": {"refractive_index_at_long_wavelengths": 2.79, "electronic_permittivity": 7.8, "refractive_index_at_589_nm": 2.6, "birefringence_at_long_wavelengths": 0.274, "birefringence_at_589_nm": 0.283, "abbe_number": null, "onset_of_direct_absorption_at_1_per_μm_eV": 0.59, "onset_above_band_gap_eV": 0.18, "onset_of_direct_absorption_at_10_per_μm_eV": 2.32, "direct_absorption_at_589_nm_per_μm": 5.1, "efficiency_of_an_ideal_solar_cell_0.5_μm_thick_by_direct_absorption_percent": 9.0}, "structure": {"cell": {"a": 15.364, "c": 10.686}, "sites": [["Tb", "3a", 0, 0, 0], ["Tb", "18f", 0.0435, 0.1569, 0.3632], ["Fe", "3b", 0, 0, 0.5], ["I", "18f", 0.0168, 0.5872, 0.1616], ["I", "18f", 0.0509, 0.1815, 0.838]], "relaxed_in": "r²SCAN+rVV10", "starting_structure": "a calculated one from the Materials Project"}, "ground_state": {"method": "r²SCAN+rVV10", "program": "our DFT code", "energy_above_hull_meV_per_atom": 0, "magnetic_order_without_4f_moments": "ferrimagnetic", "kind_of_order_is_decided_in_this_method": false}, "notes_on_the_results": {"notes": ["Every transition is moved up by 0.32 eV, which makes the least direct gap 0.58 eV, as in HSE06. The band gap in HSE06 is 0.41 eV, and without a phonon or the flip of a spin nothing is absorbed between the two.", "The transition across r²SCAN+rVV10's least direct gap, at a point near k = (0.48, −0.22, 0.02), is weak: its Kane energy 2|p|²/m is 0.06 eV, as a mean over polarisations (0.07 across c and 0.05 along c). The first transition at that point whose mean Kane energy is 1 eV or more lies 2.86 eV higher.", "The polarisations' onsets lie close together: their spread, from where one reaches 1 per μm to where all do, is 0.06 eV.", "Up to 8 eV, the mean ε₂, smoothed by 0.1 eV, has peaks of 3.9 at 0.7 eV and 6.1 at 4.2 eV.", "Light of 589 nm lies above the direct gap, so the index there is the real part of a complex one, which we haven't tested and which can change fast with the wavelength. The mean index doesn't rise from 656 nm to 486, where it is 2.66 and 2.62, so it has no Abbe number.", "Sunlight (AM1.5G) offers 66.9 mA/cm² above the band gap of 0.41 eV, of which a film 500 nm thick on a mirror, with no reflection at its front, absorbs 61.1 by direct transitions. With only the radiative loss of a perfect absorber with that gap, a film's efficiency would be 9.0%. That is as uncertain as the absorption near the edge.", "The shift exceeds the gap that it corrects, so the strength of the absorption near the edge is uncertain. Where that absorption is strong, the index is uncertain too, even at long wavelengths. In a magnet one shift for all transitions is crude, and those within an ion's own shell, which colour many such crystals, are missing. Its magnetic order, with its orbitals, has less symmetry than the given structure, and so adds to any difference between polarisations. Domains, or warmth, would average that part out. If p, d or f levels of I form a band edge, spin–orbit coupling mixes them, which can brighten a weak or forbidden transition, though not one that parity forbids. The 4f electrons of Tb are held in the core, so every transition from or to them is missing, and the real crystal can absorb light below these onsets.", "The order of its spins splits polarisations that the given structure makes alike, so the spread of the onsets is unsure, and the birefringence may owe something to that order.", "Spin–orbit coupling, which is left out, may take much of so narrow a gap or invert it, which would make this spectrum's edge false.", "The remaining notes are on the crystal's structure and ground state.", "The magnetic order is undecided, since the lowest states are too close to rank with confidence.", "The gap depends on the order: in r²SCAN+rVV10 and on the same k-points, another state, with opposed spins and no net moment, has a gap that is 0.07 eV wider.", "A distortion to a lower symmetry strains the crystal by up to 0.5% and shifts atoms by up to 0.07 Å, which is averaged out in the structure that is given."]}, "run_times": {"this_property": ["Our DFT code, HSE06 single point with band energies, 2 runs (20 atoms, 12 k-points, spin-polarised): 19 min (bands at 7 k-points) and 24 min (bands at 10 k-points) on 32 vCPUs (AMD EPYC).", "Our DFT code, PBEsol+U single point, 6 runs (20 atoms, 8 k-points, spin-polarised): 76 s to 3.4 min each on 4 vCPUs (AMD EPYC), summing to 11 min.", "Our DFT code, PBEsol+U single point (20 atoms, 8 k-points, spin-polarised): 4.5 min on 16 vCPUs (AMD EPYC).", "Our DFT code, PBEsol+U search for the lowest filling of the orbitals (20 atoms, 8 k-points, spin-polarised, light settings): 5.5 min on 4 vCPUs (AMD EPYC).", "Our DFT code, HSE06 single point (20 atoms, 12 k-points, spin-polarised): 15 min on 32 vCPUs (AMD EPYC).", "Our DFT code, r²SCAN+rVV10 single point with independent-particle optics (20 atoms, 4×4×4 k-mesh, 312 bands, k·p interpolation between the k-points, spin-polarised): 5.9 min on 16 vCPUs (AMD EPYC).", "Our DFT code, r²SCAN+rVV10 single point with independent-particle optics (20 atoms, 4×4×4 k-mesh, 1 k-point for the optics, 68 empty bands, spin-polarised): 4.3 min on 16 vCPUs (AMD EPYC).", "Together these used 36 vCPU-hours."]}}